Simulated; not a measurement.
{"formula": "Rb4CuHg3F12", "space_group": "I4/mmm", "property": "orbital make-up of the electronic states", "method": {"name": "r²SCAN+U (U = 3 eV on Cu), with Löwdin's projections of the states", "program": "our DFT code", "known_error": "In our tests on eleven compounds of Cr to Ni, VASP's U, which acts on other orbitals than our DFT code's, gave the d states 1 to 9 points more of the valence edge, in one made the lowest empty state another band's, and moved the d states' centre up by up to 0.4 eV and the anion's p down by up to 0.6 in the five where those were compared, while another choice of orbitals often changes a share by 10 to 60% of itself."}, "notes": ["Our DFT code projects the states on free atoms' orbitals, made orthogonal by Löwdin's method, and our own script averages over energy, so counts and shares are approximate.", "A shell's centre is the mean energy of the middle 80% of its filled states, over all its element's atoms, and its marks are the means around their 10% and 90% points. Its count includes its share of the bonds, so a formally empty shell has one too.", "What a shell has below the lowest energy that is counted, as in the 2s bands of N, O and F, is left out, so its count can be short.", "Energies are from the valence-band top, and states are counted down to −12 eV, or −17 for Rb 4p and Hg 5d. A shell may have gaps between its marks, so its centre is a mean and needn't be a level. Weight in a distant band can pull a mark far out, and the centre too.", "The U lowers the filled states of the shell that it acts on and raises the empty ones, so these figures depend on its size.", "The shares of the highest filled and the lowest empty state are means over any states that are degenerate with them. Those within 0.3 eV can differ, since a flatter band nearby can outweigh that state.", "These states are calculated without spin–orbit coupling, which would split Hg 5d and Rb 4p.", "The remaining notes are on the crystal's structure and ground state.", "In our tests on five chlorides and bromides, the gap in r²SCAN with a U was up to 1.5 eV too narrow. We have tested no fluoride, whose gap may be several eV too narrow.", "r²SCAN+U can choose the wrong magnetic order, or give one to a crystal that really has none.", "With a U, an order of the d orbitals can distort a crystal far more than it really does."], "caution": "Some of these results are doubtful; see the notes after them.", "values": {"filled_shells": {"Rb 4p": {"electrons_per_atom": 6.0, "centre_eV": -9.23, "lower_mark_eV": -9.3, "upper_mark_eV": -9.1}, "Cu 3d": {"electrons_per_atom": 9.1, "centre_eV": -3.18, "lower_mark_eV": -5.2, "upper_mark_eV": -1.4}, "Hg 5d": {"electrons_per_atom": 9.9, "centre_eV": -4.84, "lower_mark_eV": -6.4, "upper_mark_eV": -2.1}, "F 2p": {"electrons_per_atom": 5.7, "centre_eV": -3.2, "lower_mark_eV": -5.7, "upper_mark_eV": -1.8}}, "shares_within_0.3_eV_of_the_valence_band_top_percent": {"F 2p": 55, "Hg 5d": 29, "Cu 3d": 13, "the rest": 3}, "shares_within_0.3_eV_of_the_conduction_band_bottom_percent": {"F 2p": 13, "Hg 5d": 3, "Cu 3d": 1, "the rest": 84}, "shares_of_the_highest_filled_state_percent": {"F 2p": 57, "Hg 5d": 28, "Cu 3d": 14, "the rest": 1}, "shares_of_the_lowest_empty_state_percent": {"F 2p": 11, "Hg 5d": 4, "Cu 3d": 1, "the rest": 85}, "other_spins_edge_below_the_valence_band_top_eV": 0.1, "other_spins_edge_above_the_conduction_band_bottom_eV": 0.02, "top_and_bottom_have_opposite_spins": true}, "structure": {"cell": {"a": 8.841, "c": 9.03}, "sites": [["Rb", "8f", 0.25, 0.25, 0.25], ["Cu", "2a", 0, 0, 0], ["Hg", "2b", 0, 0, 0.5], ["Hg", "4c", 0, 0.5, 0], ["F", "4d", 0, 0.5, 0.25], ["F", "4e", 0, 0, 0.2575], ["F", "8i", 0.2197, 0, 0], ["F", "8j", 0.242, 0.5, 0]], "relaxed_in": "r²SCAN+U (U = 3 eV on Cu)", "starting_structure": "a calculated one from the Alexandria database"}, "ground_state": {"method": "r²SCAN+U", "program": "our DFT code", "energy_above_hull_meV_per_atom": 17, "magnetic_order": "ferromagnetic", "kind_of_order_is_decided_in_this_method": false}, "notes_on_the_results": {"notes": ["The highest energy at which Rb 4p holds most of the states is −9.01 eV, and the next band begins 1.65 eV above that.", "The rest of the states lies in shells that aren't named, such as most elements' outer s, or in no orbital, as between the atoms. At the conduction-band bottom it is so large that the named shells are a poor description. Most metals' empty p shells aren't projected on, so their neighbours' counts and shares take in part of that weight.", "The remaining notes are on the crystal's structure and ground state.", "The crystal's relaxation began in space group Im-3m with 20 atoms in the primitive cell, and didn't keep that symmetry.", "The magnetic order is undecided, since the lowest states are too close to rank with confidence. The spins lie 7.7 Å or more apart and hardly couple, so they would be paramagnetic at all but the lowest temperatures.", "The gap depends on the order: in r²SCAN+U and on the same k-points, another state, with opposed spins and no net moment, has a gap that is 0.06 eV wider.", "The electrons with a U may settle in several states, and this is the lowest that a search found in this cell."]}, "run_times": {"this_property": ["Our DFT code, r²SCAN+U single point with density of states (20 atoms, 4×4×4 k-mesh, 9×9×9 k-mesh for the density of states, spin-polarised): 53 s on 16 vCPUs (Intel Xeon)."]}}